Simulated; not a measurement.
{"material": "amorphous SiO₂/largely crystalline HfO₂ with an oxide layer of Tm, at 10.9×10¹⁴ cations/cm²", "family": "thinner and thicker dipole layers between amorphous silica and largely crystalline hafnia", "design": {"dopant": "Tm", "codopant": null, "share": 50, "cations": 12}, "added_cations_1e14_per_cm2": {"Tm": 10.88}, "method": "Learned potentials made this structure. NEP89 quenched the two films, and PET-MAD relaxed them, and then, with every mass set to 25 u, melted the middle of the stack at 5000 K, held it at 3200 K for 4.5 ps, cooled it to 1400 K in 9 ps and then to 100 K, and relaxed it. r²SCAN in our DFT code at 500 eV (PAW, Γ point, dipole correction) then relaxed it for up to 12 steps, towards 0.12 eV/Å. Atoms tagged 0 stayed where the potentials put them, and those tagged 2 moved as one body. The undoped stacks' and crystalline oxides' values were calculated beforehand in our DFT code, with the same PAW files. A threshold shift is the vacuum step of a blank, which is the same stack with a layer of HfO₂, less this stack's. The learned potential is poor for open 4f shells, so it melted Lu in place of Tm, and only the DFT relaxation tells the two apart. There Tm is trivalent, with its 4f electrons held in the core, so their levels are left out of the gap. The blank's layer has as many cations as this one. What HSE06 adds to the blank is taken from a blank with eight. No cell was tested for whether bonds still join the silica to the hafnia.", "check_against_measurements": "At this dose the method failed its check. With La, Al and Y, mean shifts from the blank were 0.37 V off, where predicting no shift gives 0.29, though the three came out in the measured order. From the stack with no layer, which wasn't the check's zero, they were 0.20 V off. The measured values were interpolated or scaled from other doses, and the other elements and quantities are unchecked at this one. No measured shift was compared for Tm.", "limits": "There is no silicon channel, gate metal or fixed charge, and the layer was put at the interface by hand. The potentials have no explicit long-range electrostatics. PET-MAD's energies favour large dipoles more than r²SCAN's do, so it probably exaggerates differences between layers. The slab's free faces can set its gap. The melt's height is fixed by an assumed volume for each oxide, which the added thickness mostly repeats.", "note": "This is one small glass. Its step scatters from glass to glass by 0.6 to 1.2 V, depending on the layer, so only the mean of many is a prediction. A state's shares are as our DFT code divides it among the atoms, and another division would give other shares.", "caution": "Some of these results are doubtful; see the notes after them.", "zero_of_the_shifts": "The blank only adds HfO₂ to HfO₂, which should shift nothing, yet its vacuum step lies 0.41 ± 0.05 V from that of the stack with no layer, for an unknown cause. So the zero of these shifts is unsure by about that much, and those from the blank were mostly more negative than the measured ones. This layer's mean shift is negative from the blank and positive from the stack with no layer, so the calculation doesn't show which way it moves a threshold.", "threshold_shift_of_all_cells_V": {"mean": -0.392, "standard_error": 0.08, "cells": 128, "mean_from_the_stack_with_no_layer": 0.018}, "r2SCAN": {"vacuum_step_hafnia_less_silica_eV": -0.313, "slab_gap_eV": 3.785, "highest_filled_state_shares": {"O": 0.95, "Si": 0.0, "Hf": 0.03, "Tm": 0.02}, "lowest_empty_state_shares": {"O": 0.46, "Si": 0.0, "Hf": 0.54, "Tm": 0.0}, "threshold_shift_V": -1.096, "largest_force_left_eV_per_angstrom": 0.115, "dopants": {"Tm": {"effective_coordination_number": 5.03, "oxygen_bond_angstrom": 2.199, "share_of_its_oxygens_on_Si": 0.39, "share_of_its_oxygens_on_Hf": 0.63}}, "Si_O_Si_bridges": 39, "oxygens_on_one_Si": 18, "O_O_bonds": 0}, "structure_from_the_learned_potentials": {"cell_angstrom": [10.5, 10.5, 31.0], "elements": "O O Si O O O O O O O Si O O O Si Si O O Si Si O O Si Si O O Si O Si Si O Si Si Si Si Si O Si Si O Si O Si O O O O O Si O O O O O O Si O O O O O O O Si O O Si O O O O O Hf O O Hf O O O O O Hf Hf Hf O Hf O O O O Hf O O O Hf O O Hf Hf O O O O O O O Hf O O O Hf Hf Hf O O O O O O O O Hf O O O Hf Hf Hf O Hf O Hf O O Hf O O O O Hf Hf Hf O O Tm Tm O O O O O O Tm Tm O O O O O Tm Tm O Tm O Tm Tm O O O O Tm Tm O Tm", "tags": "010111010010110100001001011111000111000000000101000011110111110111111000211212212211112222212211112211211212211121122121221121121222211211221221111111111111111111111111111111", "positions_angstrom": [[8.918, 8.432, 8.646], [1.143, 8.352, 12.313], [9.775, 1.052, 7.412], [3.431, 10.163, 12.89], [10.24, 6.955, 10.53], [8.791, 8.407, 15.894], [4.837, 8.443, 8.244], [6.872, 3.809, 15.126], [6.283, 1.078, 8.859], [0.777, 1.049, 6.825], [7.153, 9.151, 11.892], [5.702, 6.305, 5.815], [7.66, 9.47, 13.351], [4.851, 6.357, 10.177], [7.134, 6.383, 6.687], [0.347, 9.742, 12.153], [3.78, 4.45, 5.56], [2.109, 9.531, 5.7], [1.842, 8.138, 6.541], [5.511, 2.351, 8.214], [4.792, 9.347, 15.815], [2.535, 3.349, 7.514], [4.111, 5.93, 6.211], [8.504, 3.504, 10.727], [6.579, 3.515, 7.991], [7.366, 10.358, 10.828], [0.34, 1.539, 10.261], [2.437, 6.85, 10.731], [1.045, 6.916, 11.535], [9.141, 8.119, 10.236], [4.159, 5.885, 7.835], [8.142, 3.76, 7.713], [2.794, 3.078, 9.083], [7.479, 7.566, 16.264], [3.502, 5.614, 10.794], [3.654, 2.743, 16.466], [8.94, 2.442, 7.112], [2.239, 0.499, 6.398], [9.228, 8.556, 7.055], [8.087, 7.658, 6.286], [5.133, 6.892, 8.678], [8.111, 5.044, 6.688], [3.501, 2.99, 6.249], [4.367, 2.756, 9.283], [4.866, 2.257, 6.739], [0.226, 10.367, 13.643], [2.849, 6.98, 5.892], [9.108, 2.434, 14.317], [3.508, 9.333, 8.573], [3.264, 0.193, 7.679], [6.653, 6.576, 8.23], [2.259, 8.384, 8.11], [7.751, 7.834, 11.082], [1.008, 5.668, 12.549], [9.935, 2.676, 11.059], [4.305, 10.08, 11.553], [0.204, 7.961, 6.598], [2.718, 4.452, 9.951], [7.235, 2.508, 10.839], [3.849, 5.131, 12.284], [5.102, 0.977, 11.3], [1.165, 5.578, 15.31], [8.663, 4.085, 9.224], [6.492, 1.133, 10.473], [3.554, 9.696, 10.156], [3.525, 4.2, 15.716], [8.08, 2.734, 15.552], [1.688, 2.094, 9.619], [5.187, 2.784, 17.104], [9.102, 10.183, 6.803], [2.8, 1.732, 5.467], [9.939, 0.973, 9.032], [10.294, 7.988, 25.106], [5.197, 5.566, 21.924], [4.119, 9.571, 18.994], [6.794, 2.74, 25.109], [1.393, 2.938, 21.421], [1.547, 4.034, 25.481], [3.294, 1.265, 23.719], [5.328, 2.62, 21.36], [10.292, 9.24, 23.523], [3.294, 2.739, 25.107], [1.399, 3.355, 19.212], [8.147, 8.089, 19.287], [8.557, 0.295, 21.932], [2.606, 5.087, 13.972], [8.544, 1.595, 25.533], [3.294, 6.516, 23.721], [6.795, 6.515, 23.721], [8.542, 9.284, 25.481], [8.544, 5.403, 24.008], [1.432, 8.894, 19.971], [10.295, 6.518, 23.717], [1.543, 1.593, 25.531], [6.755, 0.888, 21.152], [9.51, 7.793, 20.893], [6.927, 9.206, 20.543], [0.461, 6.612, 20.139], [3.294, 7.989, 25.108], [5.044, 1.593, 25.532], [10.032, 7.207, 18.337], [3.168, 1.532, 15.563], [10.293, 1.266, 23.72], [1.052, 4.569, 17.696], [6.778, 8.302, 17.597], [5.044, 6.843, 25.533], [3.358, 5.892, 20.95], [6.793, 9.239, 23.524], [10.293, 3.99, 23.526], [8.785, 3.389, 16.899], [6.147, 7.803, 21.694], [4.453, 8.432, 17.462], [6.795, 7.988, 25.108], [1.761, 0.242, 21.908], [6.435, 1.223, 19.226], [5.04, 4.034, 25.481], [8.54, 4.035, 25.483], [1.621, 5.992, 21.836], [6.794, 1.266, 23.721], [4.978, 0.003, 21.908], [8.546, 6.843, 25.533], [5.044, 0.153, 24.008], [7.011, 6.654, 20.354], [6.574, 7.13, 14.909], [3.294, 3.989, 23.523], [3.169, 2.307, 21.769], [6.754, 4.354, 21.177], [1.543, 0.154, 24.005], [3.388, 1.259, 20.115], [5.044, 5.404, 24.008], [5.043, 9.283, 25.481], [8.542, 0.154, 24.008], [6.794, 3.988, 23.525], [2.376, 6.335, 19.31], [3.257, 9.709, 20.739], [1.542, 9.284, 25.479], [3.392, 3.933, 20.283], [8.477, 5.061, 21.943], [3.294, 9.238, 23.524], [10.294, 2.739, 25.109], [4.853, 2.486, 19.154], [1.543, 5.404, 24.008], [1.543, 6.843, 25.533], [6.08, 4.173, 19.229], [2.112, 1.127, 13.88], [6.108, 4.81, 17.162], [1.711, 3.14, 13.517], [2.949, 2.682, 17.961], [9.243, 9.814, 19.135], [9.144, 5.294, 14.499], [10.26, 0.199, 16.734], [3.535, 6.737, 14.58], [9.872, 5.317, 16.577], [10.308, 9.789, 21.208], [4.229, 7.838, 21.136], [10.452, 4.725, 20.015], [10.431, 2.056, 19.329], [7.858, 2.66, 21.003], [2.428, 8.13, 17.124], [8.951, 10.339, 14.969], [2.569, 5.967, 16.959], [4.688, 6.365, 17.408], [0.611, 9.077, 17.839], [7.705, 1.235, 16.09], [4.762, 8.299, 14.13], [10.221, 3.965, 13.235], [5.471, 8.93, 11.958], [7.834, 6.107, 16.953], [8.394, 4.531, 11.956], [9.69, 9.417, 11.072], [8.918, 1.254, 18.036], [9.79, 3.346, 21.494], [0.999, 0.552, 11.384], [7.317, 5.344, 13.751]]}, "structure_after_r2SCAN": {"cell_angstrom": [10.5, 10.5, 31.0], "elements": "O O Si O O O O O O O Si O O O Si Si O O Si Si O O Si Si O O Si O Si Si O Si Si Si Si Si O Si Si O Si O Si O O O O O Si O O O O O O Si O O O O O O O Si O O Si O O O O O Hf O O Hf O O O O O Hf Hf Hf O Hf O O O O Hf O O O Hf O O Hf Hf O O O O O O O Hf O O O Hf Hf Hf O O O O O O O O Hf O O O Hf Hf Hf O Hf O Hf O O Hf O O O O Hf Hf Hf O O Tm Tm O O O O O O Tm Tm O O O O O Tm Tm O Tm O Tm Tm O O O O Tm Tm O Tm", "tags": "010111010010110100001001011111000111000000000101000011110111110111111000211212212211112222212211112211211212211121122121221121121222211211221221111111111111111111111111111111", "positions_angstrom": [[8.918, 8.432, 8.646], [1.016, 8.251, 12.268], [9.775, 1.052, 7.412], [3.309, 10.032, 12.791], [10.195, 6.876, 10.419], [8.394, 8.287, 15.812], [4.837, 8.443, 8.244], [6.502, 3.667, 14.88], [6.283, 1.078, 8.859], [0.777, 1.049, 6.825], [7.026, 8.993, 11.786], [5.702, 6.305, 5.815], [7.566, 9.247, 13.232], [4.849, 6.35, 10.17], [7.134, 6.383, 6.687], [0.205, 9.63, 12.095], [3.78, 4.45, 5.56], [2.109, 9.531, 5.7], [1.842, 8.138, 6.541], [5.511, 2.351, 8.214], [4.325, 9.163, 15.567], [2.535, 3.349, 7.514], [4.111, 5.93, 6.211], [8.505, 3.459, 10.718], [6.579, 3.515, 7.991], [7.262, 10.228, 10.76], [0.336, 1.528, 10.265], [2.422, 6.862, 10.699], [0.982, 6.841, 11.438], [9.062, 8.013, 10.195], [4.159, 5.885, 7.835], [8.142, 3.76, 7.713], [2.794, 3.078, 9.083], [7.052, 7.446, 16.094], [3.488, 5.629, 10.768], [3.386, 2.554, 16.263], [8.94, 2.442, 7.112], [2.239, 0.499, 6.398], [9.228, 8.556, 7.055], [8.087, 7.658, 6.286], [5.133, 6.892, 8.678], [8.111, 5.044, 6.688], [3.501, 2.99, 6.249], [4.367, 2.756, 9.283], [4.866, 2.257, 6.739], [0.007, 10.253, 13.563], [2.849, 6.98, 5.892], [8.856, 2.42, 14.248], [3.508, 9.333, 8.573], [3.264, 0.193, 7.679], [6.653, 6.576, 8.23], [2.259, 8.384, 8.11], [7.633, 7.696, 10.949], [0.936, 5.545, 12.369], [9.923, 2.645, 11.049], [4.26, 10.038, 11.516], [0.204, 7.961, 6.598], [2.719, 4.463, 9.93], [7.262, 2.42, 10.838], [3.868, 5.166, 12.265], [5.084, 0.931, 11.316], [0.778, 5.061, 14.996], [8.663, 4.085, 9.224], [6.474, 1.071, 10.474], [3.494, 9.718, 10.124], [3.347, 4.044, 15.558], [7.7, 2.621, 15.384], [1.716, 2.076, 9.664], [4.894, 2.529, 16.904], [9.102, 10.183, 6.803], [2.8, 1.732, 5.467], [9.939, 0.973, 9.032], [9.829, 7.741, 24.832], [4.749, 5.332, 21.655], [3.69, 9.407, 18.75], [6.328, 2.494, 24.835], [0.969, 2.745, 21.169], [1.081, 3.787, 25.206], [2.828, 1.018, 23.445], [4.886, 2.37, 21.09], [9.827, 8.993, 23.249], [2.828, 2.492, 24.832], [1.006, 3.13, 18.97], [7.679, 7.843, 19.025], [8.101, 0.068, 21.666], [2.434, 4.841, 13.806], [8.079, 1.348, 25.259], [2.828, 6.269, 23.447], [6.33, 6.268, 23.446], [8.077, 9.037, 25.207], [8.079, 5.156, 23.734], [0.983, 8.662, 19.711], [9.829, 6.271, 23.443], [1.077, 1.346, 25.257], [6.3, 0.632, 20.898], [9.051, 7.559, 20.616], [6.47, 8.96, 20.292], [0.026, 6.378, 19.9], [2.829, 7.742, 24.834], [4.578, 1.346, 25.258], [9.638, 6.937, 18.076], [2.941, 1.365, 15.334], [9.828, 1.02, 23.446], [0.668, 4.338, 17.456], [6.28, 8.209, 17.362], [4.579, 6.596, 25.259], [2.92, 5.666, 20.675], [6.328, 8.992, 23.25], [9.828, 3.743, 23.252], [8.252, 3.287, 16.795], [5.687, 7.554, 21.426], [4.016, 8.262, 17.237], [6.33, 7.741, 24.834], [1.3, 0.008, 21.644], [6.022, 0.964, 18.971], [4.574, 3.787, 25.207], [8.075, 3.788, 25.209], [1.184, 5.754, 21.569], [6.329, 1.019, 23.447], [4.5, -0.221, 21.637], [8.081, 6.596, 25.259], [4.578, -0.094, 23.734], [6.553, 6.429, 20.083], [6.167, 6.985, 14.745], [2.828, 3.742, 23.249], [2.726, 2.078, 21.523], [6.303, 4.098, 20.919], [1.077, -0.093, 23.731], [2.902, 1.058, 19.849], [4.578, 5.157, 23.734], [4.578, 9.036, 25.207], [8.077, -0.093, 23.734], [6.328, 3.741, 23.251], [1.93, 6.108, 19.054], [2.795, 9.489, 20.472], [1.076, 9.037, 25.205], [2.954, 3.703, 20.029], [8.023, 4.808, 21.668], [2.828, 8.991, 23.249], [9.828, 2.492, 24.835], [4.437, 2.247, 18.923], [1.078, 5.157, 23.734], [1.077, 6.596, 25.259], [5.614, 3.964, 18.988], [1.889, 1.001, 13.663], [5.664, 4.635, 16.932], [1.556, 3.006, 13.269], [2.6, 2.503, 17.703], [8.782, 9.579, 18.895], [8.717, 5.329, 14.476], [9.861, 0.088, 16.61], [3.058, 6.558, 14.574], [9.41, 5.154, 16.529], [9.85, 9.562, 20.935], [3.777, 7.615, 20.853], [10.014, 4.499, 19.738], [10.002, 1.843, 19.137], [7.406, 2.408, 20.686], [1.979, 7.938, 16.902], [8.677, 10.226, 14.845], [2.164, 5.791, 16.728], [4.244, 6.204, 17.267], [0.147, 8.862, 17.6], [7.341, 1.099, 15.855], [4.298, 8.08, 13.93], [10.052, 4.035, 13.379], [5.354, 8.817, 11.855], [7.364, 6.027, 16.895], [8.327, 4.506, 11.912], [9.555, 9.314, 11.035], [8.422, 1.073, 17.903], [9.352, 3.085, 21.199], [0.908, 0.436, 11.339], [6.977, 5.244, 13.549]]}, "notes_on_the_results": {"known_limit": "Where our DFT code holds a lanthanide's 4f shell in the core, it uses pslibrary's PAW files with an added f projector. That projector was set by agreement with VASP, so a repeat in VASP isn't wholly independent. "}, "run_times": ["melt and quench of 2 cells with the learned potential PET-MAD, 64 runs (174 atoms): 3,238 to 5,021 s each on 4 vCPUs (AMD EPYC).", "r²SCAN relaxation in our DFT code, 128 runs (174 atoms): 156 to 1,093 s each on 16 vCPUs (AMD EPYC, Intel Xeon).", "HSE06 single point in our DFT code, 4 runs (174 atoms): 609 to 1,750 s each on 16 vCPUs (AMD EPYC, Intel Xeon)."]}